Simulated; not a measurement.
{"formula": "LaGaO3", "space_group": "R-3c", "property": "thermal expansion", "method": {"name": "the quasi-harmonic approximation to first order (Grüneisen's relation), by finite displacements in r²SCAN", "program": "The DFT code for the forces and stresses, with our own scripts for the phonons and their sums", "known_error": "In our test of r²SCAN on 31 insulators without moments, mostly simple and all bonded in three dimensions, the mean coefficient near 300 K was typically 9% from the measured one, and nine in ten were within 20%, while the seven whose axes were compared, all uniaxial, were typically 1 × 10⁻⁶/K off along an axis and 4 at worst, which a crystal that expands more may exceed."}, "notes": ["The phonons are frozen waves at 2 special wavevectors, in supercells of up to 40 atoms, with the crystal pulled and pushed by up to 0.8%.", "The modes and the stiffness are kept as at 0 K, so above 300 K a real crystal's coefficient usually rises further than these do.", "The full quasi-harmonic approximation, which lets the crystal soften as it swells, tends to overshoot in insulators. Here the full approximation takes each frequency as a straight line in the strain. In our test on seven cubic crystals, a fifth to a third of its rise over the first-order value came from that simplification.", "The listed modes are at the volume of 0 K, and their Grüneisen parameters are for pressure from all sides. A single mode's is less sure than a group's, above all at a low frequency.", "Left out are defects, melting and other changes of phase, and any anharmonicity beyond the modes' shift with strain.", "A mean coefficient is over the directions, and at one temperature unless a range is named. The bulk moduli are Reuss's bound. Those at 0 and 300 K are the static lattice's at those temperatures' volumes, so they have only the softening that comes from swelling. The modes are grouped by frequency, and their Grüneisen parameters are weighted by heat capacity. Those, the thermal pressures and any compliances are at the volume of 0 K with zero-point motion, and the mean coefficient is the thermal pressure over three times the modulus there.", "Wavevectors q are in the reciprocal axes of the conventional cell.", "The remaining notes are on the crystal's structure and ground state.", "The gap in r²SCAN is typically 20 to 30% too narrow, by our tests."], "caution": "Some of these results are doubtful; see the notes after them.", "structure": {"cell": {"a": 5.531, "c": 13.351}, "sites": [["La", "6a", 0, 0, 0.25], ["Ga", "6b", 0, 0, 0], ["O", "18e", 0.4389, 0, 0.25]], "relaxed_in": "r²SCAN", "starting_structure": "a calculated one from the Materials Project"}, "values": {"mean_linear_expansion_at_300_K_1e-6_per_K": 9.4, "expansion_by_axis_at_300_K_1e-6_per_K": {"a": 6.2, "b": 6.2, "c": 15.8}, "thermal_pressure_by_axis_at_300_K_MPa_per_K": {"a": 4.4, "b": 4.4, "c": 6.4}, "compliances_at_0_K_per_TPa": {"S11 + S12": 2.59, "S13": -0.82, "S33": 3.6}, "mean_linear_expansion_by_temperature_1e-6_per_K": {"100 K": 4.7, "200 K": 7.9, "300 K": 9.4, "400 K": 10.2, "500 K": 10.6, "700 K": 11.0, "1000 K": 11.2, "1300 K": null}, "mean_linear_expansion_from_300_to_1000_K_1e-6_per_K": 10.8, "fully_quasi_harmonic_expansion_at_300_K_1e-6_per_K": 10.0, "mean_gruneisen_parameter_at_300_K": 1.82, "mean_frequency_by_third_of_the_modes_cm-1": {"lowest": 128, "middle": 282, "highest": 518}, "gruneisen_parameter_by_third_of_the_modes": {"lowest": 2.2, "middle": 1.4, "highest": 1.7}, "part_of_mean_expansion_by_third_of_the_modes_1e-6_per_K": {"lowest": 4.5, "middle": 2.7, "highest": 2.3}, "thermal_pressure_at_300_K_MPa_per_K": 5.1, "zero_point_swelling_percent_of_volume": 0.72, "volume_at_300_K_Å3_per_atom": 11.94, "density_at_300_K_g_per_cm3": 7.14, "static_bulk_modulus_GPa": 187, "bulk_modulus_at_0_K_GPa": 182, "bulk_modulus_at_300_K_GPa": 178, "heat_capacity_at_constant_pressure_at_300_K_J_per_K_mol_atoms": 20.6, "specific_heat_at_300_K_J_per_g_K": 0.401, "calculated_wavevectors": [{"at": "q = (0, 1/2, 1/4)", "percent_of_zone": 75.0, "modes_as_cm-1_and_gruneisen_parameter": [[77, 3.5], [82, 1.9], [105, 0.9], [106, 1.9], [107, 3.3], [113, 2.4], [167, 2.0], [170, 1.7], [182, 2.38], [194, 1.72], [217, 1.84], [219, 1.91], [249, 1.34], [262, 1.28], [269, 1.76], [296, 1.39], [309, 1.38], [311, 1.4], [332, 1.23], [352, 1.07], [377, 1.62], [388, 0.95], [457, 2.54], [502, 1.57], [502, 0.84], [535, 1.57], [536, 2.46], [564, 2.3], [662, 1.83], [685, 1.81]]}, {"at": "q = (0, 0, 3/4)", "percent_of_zone": 25.0, "modes_as_cm-1_and_gruneisen_parameter": [[60, 1.9], [60, 1.9], [96, 3.7], [96, 3.7], [105, 3.6], [111, 1.9], [172, 0.82], [172, 0.82], [174, 2.04], [174, 2.04], [175, 1.91], [244, 1.83], [244, 1.83], [276, 1.74], [282, 1.55], [282, 1.55], [292, 0.21], [329, 1.44], [329, 1.44], [367, 0.5], [417, 0.85], [424, 1.08], [424, 1.08], [444, 2.91], [444, 2.91], [458, 1.07], [576, 2.14], [576, 2.14], [644, 1.93], [702, 1.81]]}]}, "measured": ["Measured on LaGaO3 (Pnma): bulk modulus 165 GPa (second-order Birch-Murnaghan fit to published V-P data).", "Measured on LaGaO3 (Pnma): bulk modulus 172 GPa (isothermal equation of state from diffraction to 2.2 GPa).", "Measured on LaGaO3 (perovskite, Pnma): density 7.208 g/cm³ (from unit-cell volume).", "Measured on LaGaO3 (orthorhombic, Pnma): linear thermal expansion coefficient 10.6 10⁻⁶/K (single crystal).", "Measured on LaGaO3 (orthorhombic, Pnma): linear thermal expansion coefficient 9 10⁻⁶/K.", "Measured on LaGaO3 (Pnma): linear thermal expansion coefficient 8.8 10⁻⁶/K (average).", "Measured on LaGaO3 (orthorhombic perovskite, Pnma): linear thermal expansion coefficient 10 10⁻⁶/K.", "Measured on LaGaO3 (Pnma): linear thermal expansion coefficient 10.3 10⁻⁶/K.", "Measured on LaGaO3 (orthorhombic, Pnma): linear thermal expansion coefficient 10.55 10⁻⁶/K (298 K).", "Measured on LaGaO3 (Pnma): linear thermal expansion coefficient 9 10⁻⁶/K (303 to 773 K).", "Measured: volume 11.91 Å³/atom (diffraction)."], "ground_state": {"method": "r²SCAN", "program": "dft", "energy_above_hull_meV_per_atom": 0, "magnetic_order": "none"}, "notes_on_the_results": {"notes": ["As a check, a set that samples the zone more coarsely (2 special wavevectors, in supercells of up to 20 atoms) gives a mean coefficient of 9.4 × 10⁻⁶/K and a mean Grüneisen parameter of 1.82. Along an axis the two sets' coefficients differ by up to 0.1 × 10⁻⁶/K. Both sets were chosen from the lattice alone, since none of the learned potentials could guide the choice.", "By 1300 K its length along an axis has changed by over 1.7%, beyond which this first-order theory isn't trusted. At face value, and if the crystal stays solid, its mean coefficient is 11.3 × 10⁻⁶/K at 1300 K, which isn't counted as a result.", "In the coarser set of wavevectors, the Grüneisen parameters of the groups of modes differ by up to 0.05, and their mean frequencies by up to 1%.", "No mode at these wavevectors has a negative Grüneisen parameter.", "In DFT the crystal has no imaginary mode at the wavevectors that were calculated for these numbers, at the volume that it has at rest. But in the learned potentials PET-MAD and PET-OMat, which relax the structure in place of DFT, the crystal has an imaginary mode of 45i cm⁻¹ at rest or under a slight strain in PET-MAD, and has modes that are very soft or change very steeply with strain in PET-OMat. None of the distortions that DFT tried, frozen in with nothing relaxed, lowers its energy noticeably. If it has a very soft mode after all, so few wavevectors miss what that adds.", "A separate calculation of its harmonic spectrum, by frozen waves, found no imaginary mode at its own wavevectors."]}, "run_times": {"this_property": ["The learned potential PET-MAD, relaxation, and quasi-harmonic phonons in supercells (10-atom unit cell): 81 s on 4 vCPUs (AMD EPYC).", "The learned potential PET-OMat, relaxation, and quasi-harmonic phonons in supercells (10-atom unit cell): 57 s on 4 vCPUs (AMD EPYC).", "The learned potential PET-MAD, search for soft phonons and shears in small supercells, with nothing relaxed (10-atom unit cell, 4 irreducible q-points): 39 s on 4 vCPUs (Intel Xeon).", "The learned potential PET-OMat, search for soft phonons and shears in small supercells, with nothing relaxed (10-atom unit cell, 4 irreducible q-points): 26 s on 4 vCPUs (Intel Xeon).", "r²SCAN single point, 87 runs: from 6 s (10 atoms, 6×6×6 k-mesh) to 24 s (20 atoms, 36 k-points) on 4 vCPUs (AMD EPYC), summing to 23 min.", "r²SCAN single point, 48 runs: from 8 s (20 atoms, 168 k-points) to 23 s (40 atoms, 24 k-points) on 16 vCPUs (AMD EPYC), summing to 13 min.", "Together these used 5.2 vCPU-hours."]}}